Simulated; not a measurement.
{"material": "amorphous Ti₃₅Zr₃₃Si₃₂ oxide", "family": "amorphous high-κ oxides", "design": {"base": "Zr", "second": "Ti", "second_percent": 35, "third": "Si", "third_percent": 32, "fourth": null, "fourth_percent": 0, "nitrogen": 0}, "nominal_atomic_percent": {"O": 66.67, "Si": 10.67, "Ti": 11.67, "Zr": 11.0}, "method": "One cell of this glass, which learned potentials quenched from the melt and DFT then relaxed. One cell's values scatter about the glass's. Springs kept the hot anions from pairing. So fast a quench leaves more disorder than a real glass has, and the composition may really crystallise or unmix. VASP then calculated the cells in r²SCAN+rVV10 at one k-point, without spin. A cell counts as relaxed if no force is over 0.15 eV/Å. A learned potential proposes how the ions follow a strain or a field, and directions in which it slides are pinned. That can leave one cell's modulus a fifth too high. The moduli are Voigt's averages, an upper bound. Neighbours are counted within 1.32 times the cation's usual distance to its three nearest anions, and their means are over the cations. The mean bond length averages each kind of bond's median. The formation energy is from the elements' crystals and molecules, whose runs had their own cutoff and k-meshes, with no correction. The electrons' responses are plain r²SCAN's. The spectrum is of independent electrons on a finer mesh, with the empty bands raised by HSE06's shift. Tauc's line is fitted where α is 30,000 to 200,000 per cm, and no gap is given where it ends well below the cells' lowest transitions. The index is at 633 nm, from ε∞ in a finite field, with that spectrum's dispersion.", "check_against_measurements": {"summary": "Against measurements on dense films and bulk glasses of oxides and oxynitrides, this method's mean error, and its root-mean-square error in a change, were: density 1% low and 5% (45 cases); Young's modulus 18% low and 21% (29 cases); index 1% high and 3% (34 cases); dielectric constant κ 3% low and 37% (76 cases); Tauc gap 13% low and 23% (31 cases, and 1 with no value). Over amorphous materials of all sorts, they were 1% high and 2% for 50 bond lengths, and 1% high and 13% for 53 coordination numbers. No formation energy or thermal conductivity was compared.", "properties": {"density": {"bar": "met", "least_change_taken_as_resolved": "12%"}, "Young's modulus": {"bar": "missed, with an error in a change of 21% (23% among films), against a bar of 11% and 64% for predicting no change", "least_change_taken_as_resolved": "26%"}, "refractive index": {"bar": "missed, with an error in a change of 4.1% among films, against a bar of 3.5% and 19% for predicting no change", "least_change_taken_as_resolved": "7%"}, "dielectric constant κ": {"bar": "missed, with an error in a change of 37% (45% among films), against a bar of 15% and 90% for predicting no change", "least_change_taken_as_resolved": "57%"}, "Tauc gap": {"bar": "missed, with an error in a change of 23%, against a bar of 9% and 39% for predicting no change", "least_change_taken_as_resolved": "26%"}, "mean bond length": {"bar": "missed, with an error in a change of 2.7% among films, against a bar of 2% and 22% for predicting no change", "least_change_taken_as_resolved": "4%"}, "mean coordination number": {"bar": "missed, with an error in a change of 13% (15% among films), against a bar of 10% and 69% for predicting no change", "least_change_taken_as_resolved": "17%"}}}, "known_limit": "In the comparison with measurements, five of nine films with much La or Zr had a calculated κ of 1.6 to 1.8 times the measured one, though two of LaLuO₃ had a third too little. So a rise in κ that comes from adding either may not be real.", "atoms_in_the_cell": {"O": 68, "Si": 11, "Ti": 12, "Zr": 11}, "density_g_per_cm3": 3.99, "youngs_modulus_gpa": 125.065, "mean_coordination": 5.353, "mean_bond_length_angstrom": 1.934, "formation_energy_ev_per_atom": -3.286, "static_dielectric_constant": 15.085, "refractive_index": 2.049, "tauc_gap_ev": 4.441, "bulk_modulus_gpa": 90.986, "shear_modulus_gpa": 49.203, "electronic_dielectric_constant": 4.038, "hse06_gap_between_levels_at_gamma_ev": 4.339, "failures": [], "structure_from_the_learned_potential": {"cubic_cell_side_angstrom": 10.762, "positions_angstrom": {"O": [[8.147, 4.874, 2.037], [3.906, 6.908, 0.693], [6.185, 9.048, 8.997], [9.873, 6.592, 9.315], [1.209, 2.219, 5.163], [0.137, 2.512, 1.914], [0.229, 9.6, 8.717], [0.652, 10.197, 5.853], [2.938, 3.956, 6.567], [8.461, 9.739, 4.51], [6.351, 5.541, 5.115], [1.764, 5.548, 8.522], [4.378, 8.21, 3.411], [0.258, 9.781, 0.761], [4.78, 2.411, 5.458], [4.625, 0.108, 10.707], [4.308, 10.098, 7.836], [0.762, 2.688, 7.821], [0.686, 0.234, 2.976], [1.18, 7.483, 10.328], [4.355, 9.546, 5.566], [8.433, 10.748, 1.511], [10.65, 5.2, 3.288], [8.943, 2.279, 8.511], [6.489, 8.808, 1.158], [6.586, 7.905, 6.203], [6.398, 6.456, 0.132], [0.721, 4.578, 6.005], [10.213, 8.59, 3.098], [2.218, 9.401, 3.924], [7.005, 3.369, 6.605], [2.658, 9.608, 9.56], [1.556, 7.28, 2.494], [2.853, 9.227, 1.228], [9.36, 8.491, 6.946], [0.617, 6.958, 5.44], [4.252, 2.891, 2.591], [4.122, 7.16, 8.987], [6.687, 2.985, 3.921], [0.702, 5.335, 0.983], [8.774, 6.89, 4.919], [10.481, 3.961, 9.96], [6.969, 7.588, 3.439], [3.432, 4.335, 0.396], [8.861, 7.916, 0.762], [7.045, 0.998, 10.066], [8.356, 2.596, 0.861], [7.505, 7.05, 8.505], [2.522, 4.889, 2.894], [7.313, 10.428, 6.866], [7.993, 4.652, 9.182], [6.332, 1.551, 1.875], [6.028, 3.671, 10.617], [9.265, 5.491, 7.014], [2.492, 8.146, 7.096], [4.428, 10.624, 2.604], [8.397, 1.493, 5.303], [5.304, 4.507, 8.237], [6.177, 0.337, 4.569], [2.47, 1.068, 1.089], [0.185, 1.436, 10.101], [5.129, 5.168, 2.239], [4.09, 6.296, 6.257], [2.675, 0.971, 6.931], [5.472, 1.512, 7.998], [3.464, 0.661, 4.497], [8.947, 3.95, 4.801], [8.612, 9.176, 9.429]], "Si": [[7.6, 0.09, 5.325], [3.713, 4.296, 1.981], [1.189, 5.734, 2.507], [3.857, 9.658, 3.977], [10.429, 2.557, 9.033], [8.64, 5.887, 8.428], [7.742, 2.973, 5.198], [7.123, 6.94, 4.961], [7.55, 1.159, 0.867], [1.481, 3.182, 6.439], [3.606, 10.683, 1.166]], "Ti": [[7.314, 7.995, 10.435], [1.498, 0.528, 4.58], [5.557, 0.06, 9.183], [2.935, 8.034, 10.303], [0.625, 5.672, 9.848], [5.139, 1.647, 3.69], [0.656, 1.012, 1.073], [9.921, 5.376, 5.272], [10.344, 8.733, 10.085], [7.841, 8.847, 7.712], [4.347, 0.706, 6.403], [1.159, 9.037, 2.355]], "Zr": [[4.683, 8.109, 7.196], [10.259, 8.6, 5.198], [5.365, 7.274, 2.044], [4.863, 5.355, 10.08], [5.076, 4.354, 6.273], [1.942, 9.961, 7.738], [8.292, 8.983, 2.435], [9.821, 4.044, 1.399], [2.107, 6.097, 6.621], [6.634, 3.676, 1.83], [7.035, 2.945, 8.796]]}}, "structure_relaxed_by_dft": {"cubic_cell_side_angstrom": 10.738, "positions_angstrom": {"O": [[8.11, 4.893, 2.031], [3.854, 6.871, 0.694], [6.16, 9.022, 8.954], [9.888, 6.575, 9.267], [1.217, 2.23, 5.135], [0.128, 2.519, 1.918], [0.228, 9.568, 8.684], [0.662, 10.19, 5.833], [2.946, 3.959, 6.549], [8.456, 9.705, 4.486], [6.349, 5.517, 5.079], [1.826, 5.537, 8.536], [4.371, 8.205, 3.432], [0.256, 9.748, 0.756], [4.773, 2.404, 5.448], [4.616, 0.128, 10.682], [4.268, 10.094, 7.847], [0.767, 2.673, 7.811], [0.616, 0.222, 2.971], [1.175, 7.467, 10.328], [4.316, 9.546, 5.584], [8.431, 10.711, 1.502], [10.619, 5.204, 3.29], [8.922, 2.277, 8.489], [6.468, 8.793, 1.144], [6.58, 7.886, 6.174], [6.345, 6.448, 0.123], [0.722, 4.57, 6.026], [10.207, 8.534, 3.074], [2.202, 9.408, 3.897], [7.004, 3.36, 6.591], [2.627, 9.612, 9.565], [1.603, 7.258, 2.501], [2.874, 9.196, 1.227], [9.361, 8.455, 6.933], [0.627, 6.935, 5.414], [4.237, 2.869, 2.579], [4.125, 7.157, 8.971], [6.666, 2.975, 3.913], [0.708, 5.329, 0.995], [8.768, 6.879, 4.89], [10.472, 3.952, 9.941], [6.949, 7.558, 3.405], [3.378, 4.308, 0.393], [8.842, 7.868, 0.74], [7.035, 0.994, 10.045], [8.333, 2.595, 0.878], [7.499, 7.037, 8.486], [2.505, 4.847, 2.921], [7.293, 10.4, 6.843], [7.99, 4.646, 9.204], [6.317, 1.538, 1.88], [5.995, 3.658, 10.596], [9.213, 5.467, 6.984], [2.474, 8.135, 7.105], [4.421, 10.612, 2.596], [8.385, 1.482, 5.281], [5.302, 4.496, 8.217], [6.163, 0.311, 4.541], [2.439, 1.06, 1.109], [0.175, 1.414, 10.078], [5.094, 5.154, 2.217], [4.106, 6.298, 6.26], [2.668, 1.03, 6.933], [5.465, 1.52, 7.978], [3.455, 0.672, 4.481], [8.945, 3.933, 4.761], [8.586, 9.164, 9.414]], "Si": [[7.585, 0.079, 5.299], [3.682, 4.269, 1.976], [1.194, 5.724, 2.52], [3.846, 9.656, 3.985], [10.409, 2.546, 9.019], [8.631, 5.866, 8.413], [7.738, 2.968, 5.179], [7.117, 6.92, 4.932], [7.537, 1.151, 0.871], [1.497, 3.166, 6.435], [3.594, 10.669, 1.159]], "Ti": [[7.285, 7.968, 10.4], [1.467, 0.542, 4.541], [5.542, 0.068, 9.152], [2.934, 8.019, 10.266], [0.656, 5.649, 9.838], [5.13, 1.625, 3.655], [0.62, 1.011, 1.085], [9.914, 5.359, 5.254], [10.322, 8.696, 10.057], [7.845, 8.836, 7.695], [4.334, 0.736, 6.395], [1.163, 9.003, 2.336]], "Zr": [[4.693, 8.104, 7.19], [10.254, 8.578, 5.181], [5.318, 7.271, 2.029], [4.819, 5.317, 10.05], [5.081, 4.345, 6.25], [1.94, 9.971, 7.733], [8.285, 8.933, 2.421], [9.789, 4.058, 1.406], [2.117, 6.095, 6.614], [6.613, 3.675, 1.835], [7.025, 2.944, 8.778]]}}, "run_times": ["melt and quench on the learned potential PET-MAD-S 1.6 (with VASP's single points, to correct its pressure), 6 runs (96 to 102 atoms): 3,944 to 8,823 s each on 4 vCPUs (AMD EPYC, Intel Xeon).", "r²SCAN+rVV10 relaxation in VASP, 6 runs (96 to 102 atoms): 359 to 9,798 s each on 16 vCPUs (AMD EPYC, Intel Xeon).", "r²SCAN response to a field in VASP, 4 runs (96 to 102 atoms): 942 to 2,407 s each on 16 vCPUs (AMD EPYC, Intel Xeon).", "r²SCAN+rVV10 force constants in VASP, 4 runs (96 to 102 atoms): 300 to 1,232 s each on 16 vCPUs (AMD EPYC, Intel Xeon).", "r²SCAN+rVV10 elastic constants in VASP, 5 runs (96 to 102 atoms): 818 to 1,726 s each on 16 vCPUs (AMD EPYC, Intel Xeon).", "HSE06 levels in VASP, 4 runs (96 to 102 atoms): 186 to 260 s each on 16 vCPUs (AMD EPYC, Intel Xeon).", "r²SCAN optical spectrum in VASP, 4 runs (96 to 102 atoms): 861 to 1,072 s each on 16 vCPUs (AMD EPYC).", "r²SCAN response to a field in VASP (again, by damped steps, as the Born charges had missed their sum rule) (102 atoms): 4,706 s on 16 vCPUs (Intel Xeon).", "r²SCAN+rVV10 elastic constants in VASP, with no result: 1,553 s on 16 vCPUs (AMD EPYC)."]}